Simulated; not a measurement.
{"material": "amorphous SiO₂/largely crystalline HfO₂ with an oxide layer of 75% Tl and 25% Sc", "family": "dipole layers between amorphous silica and largely crystalline hafnia", "design": {"dopant": "Sc", "codopant": "Tl", "share": 75}, "added_cations_1e14_per_cm2": {"Sc": 1.81, "Tl": 5.44}, "method": "Learned potentials made this structure. NEP89 quenched the two films, and PET-MAD relaxed them, and then, with every mass set to 25 u, melted the middle of the stack at 5000 K, held it at 3200 K for 4.5 ps, cooled it to 1400 K in 9 ps and then to 100 K, and relaxed it. r²SCAN at 500 eV (PAW, Γ point, dipole correction) then relaxed it for up to 12 steps, towards 0.12 eV/Å. Atoms tagged 0 stayed where the potentials put them, and those tagged 2 moved as one body. The undoped stacks' and crystalline oxides' values were calculated beforehand in the DFT code, with the same PAW files. A threshold shift is the vacuum step of a blank, which is the same stack with a layer of HfO₂, less this stack's.", "check_against_measurements": "This method missed its check: for six elements, differences between mean shifts were 0.32 V off, where 0.25 was allowed and predicting no change gives 0.44. That supports a large change's direction, and not its size. The other quantities are unchecked. Measured with Sc alone, in other stacks: −0.05 V for a whole film of its oxide, with fixed charge taken out (Adachi et al., ECS Transactions 11(4), 157, 2007). No measured shift was compared for Tl.", "limits": "There is no silicon channel, gate metal or fixed charge, and the layer was put at the interface by hand. The potentials have no explicit long-range electrostatics. PET-MAD's energies favour large dipoles more than r²SCAN's do, so it probably exaggerates differences between layers. The slab's free faces can set its gap. The melt's height is fixed by an assumed volume for each oxide, which the added thickness mostly repeats.", "note": "This is one small glass. Its step scatters from glass to glass by 0.6 to 1.2 V, depending on the layer, so only the mean of many is a prediction. A state's shares are as the DFT code divides it among the atoms, and another division would give other shares.", "zero_of_the_shifts": "The blank only adds HfO₂ to HfO₂, which should shift nothing, yet its vacuum step lies 0.26 ± 0.05 V from that of the stack with no layer, for an unknown cause. So the zero of these shifts is unsure by about that much, and those from the blank were mostly more negative than the measured ones.", "threshold_shift_of_all_cells_V": {"mean": -1.043, "standard_error": 0.072, "cells": 125, "mean_from_the_stack_with_no_layer": -0.776}, "r2SCAN": {"vacuum_step_hafnia_less_silica_eV": -0.578, "slab_gap_eV": 3.164, "highest_filled_state_shares": {"Si": 0.01, "O": 0.67, "Hf": 0.02, "Tl": 0.29, "Sc": 0.0}, "lowest_empty_state_shares": {"Si": 0.01, "O": 0.28, "Hf": 0.04, "Tl": 0.66, "Sc": 0.01}, "threshold_shift_V": -0.902, "largest_force_left_eV_per_angstrom": 0.113, "dopants": {"Sc": {"effective_coordination_number": 4.7, "oxygen_bond_angstrom": 2.064, "share_of_its_oxygens_on_Si": 0.56, "share_of_its_oxygens_on_Hf": 0.56}, "Tl": {"effective_coordination_number": 4.53, "oxygen_bond_angstrom": 2.743, "share_of_its_oxygens_on_Si": 0.43, "share_of_its_oxygens_on_Hf": 0.63}}, "Si_O_Si_bridges": 44, "oxygens_on_one_Si": 8, "O_O_bonds": 0}, "structure_from_the_learned_potentials": {"cell_angstrom": [10.5, 10.5, 29.0], "elements": "Si O Si O O O O O O Si O O Si O O O Si O O O Si O O O Si O O O O O Si O Si Si Si Si Si Si O O O O O Si Si O O O Si O O Si O Si Si O O Si O Si O O O O Si O O O O O Si O O Hf O O O O O O O O Hf Hf O Hf O O Hf O O O O O O O O O Hf Hf Hf Hf Hf Hf Hf O Hf O O O O O Hf Hf Hf Hf O O O Hf O O O Hf O O O Hf O O O O O Hf Hf O O O O Hf O Hf O O O Tl O O Tl O Sc Tl Tl O O Sc Tl Tl", "tags": "00101001100001000111111100000101000011100011011011010110011001000110111021122122111211212121211222121211122111121121221122221122221212211212122111111111111111", "positions_angstrom": [[4.132, 8.754, 5.96], [2.688, 8.373, 5.258], [10.161, 9.511, 12.013], [7.721, 10.191, 6.322], [8.555, 9.554, 11.827], [3.812, 10.216, 6.568], [1.936, 1.716, 6.079], [3.932, 3.069, 10.109], [4.093, 8.947, 12.271], [5.612, 3.394, 6.672], [0.353, 2.418, 8.168], [10.269, 0.332, 6.675], [8.254, 7.881, 8.496], [9.526, 2.733, 10.363], [8.756, 3.938, 7.931], [3.432, 5.638, 8.378], [9.342, 2.672, 8.762], [1.672, 2.217, 10.636], [2.163, 7.001, 12.274], [6.411, 2.4, 10.697], [3.617, 7.49, 11.731], [5.761, 4.928, 10.388], [7.488, 2.6, 13.2], [1.313, 6.274, 9.912], [0.407, 1.832, 6.63], [3.043, 1.366, 8.348], [9.001, 9.326, 8.478], [4.945, 4.82, 6.249], [0.233, 7.231, 5.58], [0.174, 8.245, 11.155], [9.237, 6.753, 6.018], [3.513, 7.618, 10.098], [8.638, 3.799, 6.304], [2.546, 6.866, 9.003], [3.883, 5.871, 6.824], [1.753, 7.31, 6.106], [0.77, 6.751, 11.385], [6.165, 2.311, 12.338], [3.739, 0.469, 10.654], [9.83, 2.774, 5.803], [2.514, 5.866, 5.928], [5.71, 3.415, 8.276], [10.48, 2.861, 12.687], [1.197, 9.809, 14.765], [7.04, 8.724, 6.102], [5.118, 3.6, 12.574], [0.172, 9.304, 13.549], [8.46, 1.379, 8.284], [5.472, 3.432, 9.832], [0.124, 0.439, 11.449], [4.424, 7.41, 6.848], [7.317, 8.608, 11.317], [5.634, 8.903, 5.298], [5.666, 5.057, 11.996], [0.208, 2.044, 11.322], [9.16, 6.843, 7.641], [8.917, 5.226, 5.591], [3.045, 1.743, 9.917], [7.836, 7.638, 10.069], [3.354, 1.25, 6.78], [6.888, 8.104, 7.624], [10.346, 5.69, 12.15], [7.098, 3.296, 6.007], [4.581, 2.198, 6.268], [8.854, 0.055, 7.434], [1.458, 0.882, 14.617], [5.436, 0.851, 12.615], [1.863, 7.658, 7.725], [6.788, 7.996, 12.705], [4.63, 6.302, 12.334], [4.851, 10.217, 11.549], [8.114, 7.74, 5.356], [9.274, 1.601, 23.687], [6.313, 0.884, 17.439], [3.655, 4.217, 17.544], [6.465, 1.599, 23.738], [9.275, 5.104, 23.685], [2.992, 10.161, 17.751], [1.535, 3.35, 21.926], [4.03, 8.6, 23.688], [5.658, 9.886, 18.9], [0.234, 8.218, 19.309], [1.105, 9.471, 17.972], [0.069, 10.348, 23.314], [6.826, 4.63, 17.408], [3.87, 3.494, 19.46], [4.025, 1.606, 23.683], [5.106, 7.289, 17.861], [7.902, 1.601, 22.215], [5.497, 9.649, 16.372], [4.066, 6.849, 21.729], [5.476, 4.55, 19.636], [9.281, 8.602, 23.688], [8.308, 7.056, 17.869], [4.424, 6.865, 15.4], [4.022, 5.104, 23.689], [6.464, 5.099, 23.739], [4.06, 3.357, 21.729], [5.033, 5.475, 16.931], [5.319, 6.85, 23.314], [3.817, 8.479, 16.425], [2.654, 5.101, 22.213], [7.08, 3.514, 19.173], [9.171, 6.776, 19.587], [1.905, 6.835, 19.399], [6.785, 3.351, 21.925], [0.072, 6.85, 23.31], [5.343, 2.08, 18.749], [7.949, 10.115, 17.719], [7.926, 1.64, 20.056], [2.687, 5.083, 20.075], [9.311, 3.349, 21.731], [6.823, 8.341, 17.585], [7.24, 3.476, 15.726], [7.902, 5.101, 22.214], [3.905, 10.351, 19.608], [9.314, 10.349, 21.73], [1.215, 5.101, 23.736], [0.329, 9.517, 16.151], [8.836, 10.427, 19.573], [1.215, 1.599, 23.742], [6.471, 8.602, 23.74], [6.788, 10.349, 21.922], [5.314, 3.351, 23.312], [8.081, 8.588, 20.063], [6.124, 9.597, 10.744], [6.79, 6.852, 21.928], [5.322, 10.349, 23.313], [1.538, 10.351, 21.926], [4.065, 10.347, 21.731], [0.289, 5.727, 19.081], [9.315, 6.852, 21.728], [7.14, 7.649, 15.655], [2.657, 8.602, 22.214], [2.651, 1.601, 22.215], [2.979, 1.638, 20.042], [8.169, 5.014, 20.038], [1.541, 6.852, 21.92], [2.275, 7.576, 17.581], [0.065, 3.349, 23.314], [7.767, 2.395, 17.499], [7.906, 8.601, 22.215], [1.221, 8.599, 23.737], [2.764, 8.704, 20.054], [7.072, 5.374, 12.701], [0.177, 3.228, 19.495], [6.021, 1.846, 15.69], [8.835, 4.362, 14.813], [9.983, 1.808, 15.4], [2.584, 9.004, 14.952], [8.883, 4.248, 12.877], [9.699, 6.718, 15.79], [7.497, 9.999, 14.412], [0.064, 0.417, 18.81], [5.84, 4.8, 15.142], [6.164, 6.747, 14.221], [3.53, 2.235, 15.36], [1.997, 4.348, 13.219]]}, "structure_after_r2SCAN": {"cell_angstrom": [10.5, 10.5, 29.0], "elements": "Si O Si O O O O O O Si O O Si O O O Si O O O Si O O O Si O O O O O Si O Si Si Si Si Si Si O O O O O Si Si O O O Si O O Si O Si Si O O Si O Si O O O O Si O O O O O Si O O Hf O O O O O O O O Hf Hf O Hf O O Hf O O O O O O O O O Hf Hf Hf Hf Hf Hf Hf O Hf O O O O O Hf Hf Hf Hf O O O Hf O O O Hf O O O Hf O O O O O Hf Hf O O O O Hf O Hf O O O Tl O O Tl O Sc Tl Tl O O Sc Tl Tl", "tags": "00101001100001000111111100000101000011100011011011010110011001000110111021122122111211212121211222121211122111121121221122221122221212211212122111111111111111", "positions_angstrom": [[4.132, 8.754, 5.96], [2.688, 8.373, 5.258], [10.242, 9.59, 11.883], [7.721, 10.191, 6.322], [8.64, 9.614, 11.692], [3.812, 10.216, 6.568], [1.936, 1.716, 6.079], [3.959, 3.13, 10.099], [4.158, 9.042, 12.192], [5.612, 3.394, 6.672], [0.353, 2.418, 8.168], [10.269, 0.332, 6.675], [8.254, 7.881, 8.496], [9.534, 2.802, 10.348], [8.756, 3.938, 7.931], [3.432, 5.638, 8.378], [9.342, 2.672, 8.762], [1.704, 2.322, 10.598], [2.202, 7.113, 12.239], [6.475, 2.518, 10.69], [3.652, 7.594, 11.678], [5.762, 5.023, 10.312], [7.517, 2.78, 13.193], [1.346, 6.256, 9.919], [0.407, 1.832, 6.63], [3.043, 1.366, 8.348], [9.001, 9.326, 8.478], [4.945, 4.82, 6.249], [0.233, 7.231, 5.58], [0.283, 8.359, 10.988], [9.237, 6.753, 6.018], [3.519, 7.676, 10.043], [8.638, 3.799, 6.304], [2.546, 6.866, 9.003], [3.883, 5.871, 6.824], [1.753, 7.31, 6.106], [0.82, 6.866, 11.346], [6.205, 2.438, 12.326], [3.772, 0.555, 10.644], [9.83, 2.774, 5.803], [2.514, 5.866, 5.928], [5.71, 3.415, 8.276], [10.515, 2.993, 12.627], [1.364, 10.004, 14.521], [7.04, 8.724, 6.102], [5.159, 3.73, 12.522], [0.298, 9.37, 13.396], [8.46, 1.379, 8.284], [5.492, 3.505, 9.827], [0.156, 0.544, 11.356], [4.424, 7.41, 6.848], [7.355, 8.722, 11.237], [5.634, 8.903, 5.298], [5.709, 5.182, 11.92], [0.248, 2.143, 11.288], [9.16, 6.843, 7.641], [8.917, 5.226, 5.591], [3.068, 1.81, 9.901], [7.825, 7.658, 10.054], [3.354, 1.25, 6.78], [6.888, 8.104, 7.624], [10.344, 5.871, 12.116], [7.098, 3.296, 6.007], [4.581, 2.198, 6.268], [8.854, 0.055, 7.434], [1.593, 1.05, 14.199], [5.502, 0.963, 12.571], [1.863, 7.658, 7.725], [6.808, 8.169, 12.625], [4.671, 6.414, 12.251], [4.918, 10.324, 11.508], [8.114, 7.74, 5.356], [9.449, 1.946, 23.392], [6.453, 1.139, 17.222], [3.765, 4.467, 17.288], [6.64, 1.943, 23.442], [9.45, 5.448, 23.389], [3.206, 10.522, 17.47], [1.71, 3.695, 21.63], [4.205, 8.944, 23.393], [5.838, 10.157, 18.68], [0.39, 8.557, 19.064], [1.324, 9.805, 17.767], [0.244, 10.693, 23.018], [7.057, 4.901, 17.138], [4.008, 3.796, 19.195], [4.2, 1.951, 23.388], [5.273, 7.561, 17.69], [8.078, 1.945, 21.919], [5.692, 9.884, 16.162], [4.241, 7.194, 21.433], [5.62, 4.889, 19.226], [9.456, 8.946, 23.392], [8.5, 7.335, 17.609], [4.554, 7.075, 15.272], [4.197, 5.448, 23.393], [6.639, 5.444, 23.443], [4.235, 3.702, 21.433], [5.219, 5.715, 16.814], [5.494, 7.195, 23.018], [3.994, 8.731, 16.215], [2.829, 5.446, 21.917], [7.253, 3.827, 18.888], [9.361, 7.086, 19.311], [2.077, 7.173, 19.173], [6.96, 3.695, 21.629], [0.247, 7.195, 23.014], [5.454, 2.318, 18.562], [8.118, 10.403, 17.461], [8.107, 1.954, 19.757], [2.868, 5.41, 19.793], [9.486, 3.694, 21.435], [6.99, 8.611, 17.435], [7.32, 3.673, 15.458], [8.077, 5.445, 21.918], [4.096, 10.73, 19.334], [9.489, 10.693, 21.434], [1.391, 5.446, 23.44], [0.545, 9.831, 15.956], [9.026, 10.742, 19.285], [1.39, 1.944, 23.446], [6.646, 8.946, 23.444], [6.964, 10.694, 21.626], [5.49, 3.695, 23.016], [8.232, 8.901, 19.762], [6.182, 9.735, 10.659], [6.965, 7.196, 21.632], [5.497, 10.693, 23.017], [1.713, 10.695, 21.63], [4.24, 10.692, 21.436], [0.484, 6.057, 18.813], [9.49, 7.196, 21.432], [7.258, 7.859, 15.492], [2.832, 8.946, 21.919], [2.826, 1.946, 21.919], [3.081, 1.978, 19.764], [8.326, 5.33, 19.745], [1.716, 7.197, 21.624], [2.452, 7.911, 17.366], [0.24, 3.694, 23.019], [7.883, 2.635, 17.218], [8.082, 8.945, 21.92], [1.397, 8.944, 23.442], [2.908, 9.097, 19.754], [7.137, 5.514, 12.552], [0.362, 3.557, 19.177], [6.027, 2.077, 15.506], [8.937, 4.585, 14.64], [10.173, 1.985, 15.196], [2.758, 9.219, 14.735], [8.963, 4.437, 12.731], [9.848, 6.934, 15.544], [7.67, 10.147, 14.329], [0.255, 0.761, 18.55], [5.905, 5.006, 14.979], [6.266, 6.911, 14.11], [3.547, 2.353, 15.429], [2.17, 4.354, 13.084]]}, "run_times": ["melt and quench of 2 cells with the learned potential PET-MAD, 64 runs (158 atoms): 2,250 to 5,019 s each on 4 vCPUs (AMD EPYC, Intel Xeon).", "r²SCAN relaxation, 125 runs (158 atoms): 89 to 966 s each on 16 vCPUs (AMD EPYC, Intel Xeon).", "HSE06 single point, 4 runs (158 atoms): 521 to 695 s each on 16 vCPUs (AMD EPYC, Intel Xeon)."]}